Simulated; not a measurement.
{"formula": "Sc2FeRu5B2", "space_group": "P4/mbm", "property": "magnetic moments under pressure", "method": {"name": "r²SCAN, from cells of slightly less and more volume with the shape and atoms relaxed, at 0 K", "program": "dft", "known_error": "In our tests of r²SCAN on three strongly magnetic metals, the net moment's fall with pressure was within 12% of the measured one in two of them, but three times too small in YFe₂, and in 29 crystals whose d ln m/d ln V was 1 or more, another meta-GGA found no magnetic order in half, and typically differed by a factor of two in the rest."}, "notes": ["The remaining notes are on the crystal's structure and ground state.", "r²SCAN can give a metal moments that are too large, or that the real one lacks, and can choose the wrong order."], "caution": "The crystal's structure or ground state is in some doubt; see the notes after the results.", "values": {"log_moment_slope_with_log_volume": 1.06, "hydrostatic_bulk_modulus_GPa": 225}, "structure": {"cell": {"a": 9.271, "c": 3.001}, "sites": [["Sc", "4g", 0.1744, 0.6744, 0], ["Fe", "2a", 0, 0, 0], ["Ru", "2c", 0, 0.5, 0.5], ["Ru", "8j", 0.0708, 0.2125, 0.5], ["B", "4g", 0.3755, 0.8755, 0]], "relaxed_in": "r²SCAN", "starting_structure": "a calculated one from the Alexandria database"}, "ground_state": {"method": "r²SCAN", "program": "dft", "energy_above_hull_meV_per_atom": 0, "magnetic_order": "antiferromagnetic"}, "notes_on_the_results": {"notes": ["With 2% less and more volume (steps of 0.02 in ln V), and the shape and atoms relaxed, in the same magnetic order, the pressure changes by +4.72 and −4.30 GPa, which is a bulk modulus of 225 GPa. Each 1% of volume changes a by 0.34% and c by 0.32%.", "The integral of the spin density's size, which is 0.38 μB per atom, changes by −2.13% when squeezed and by +2.12% when stretched, so d ln m/d ln V is 1.06.", "The remaining notes are on the crystal's structure and ground state.", "A non-collinear magnetic order, of which none was calculated, is likely to be lower."]}, "run_times": {"this_property": ["r²SCAN relaxation in a fixed cell, 5 runs (80 atoms, 96 k-points, spin-polarised): from 7.7 min (2 steps) to 11 min (4 steps) on 16 vCPUs (Intel Xeon), summing to 47 min."]}}